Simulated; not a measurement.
{"formula": "CaNb2O6", "space_group": "C2/m", "property": "large polarons", "method": {"name": "r²SCAN, by Fröhlich's model and Feynman's solution of it, from the band masses, the Born charges and the vibrations at Γ", "program": "dft", "known_error": "In our tests on six simple semiconductors and halides, the electrons' coupling lay within 20% of the value that follows from measurements in five (listed by Devreese, arXiv:cond-mat/0004497) and was half of it in CuCl (whose measured phonon we took from memory), and holes, edges of d or f bands and compounds of Pb, Bi or Po weren't tested."}, "notes": ["Masses are in electron masses, at the polar phonons' energy from each band edge, and α is the Fröhlich coupling. The model leaves out short-range forces, which can trap a carrier whatever its α.", "Here k is in the reciprocal vectors of the cell that is given.", "The remaining notes are on the crystal's structure and ground state.", "In a wide-gap oxide of Ti, V, Nb, Ta, Mo or W, the gap in r²SCAN is typically 0 to 15% below the measured edge of absorption, by our tests."], "values": {"electron_frohlich_coupling": 3.22, "electron_polaron_binding_meV": 247, "electron_polaron_mass_m_e": 3.2, "hole_frohlich_coupling": 3.66, "hole_polaron_binding_meV": 297, "hole_polaron_mass_m_e": null, "mean_longitudinal_polar_phonon_meV": 75}, "structure": {"cell": {"a": 9.99, "b": 3.816, "c": 7.229, "beta": 115.86}, "sites": [["Ca", "2a", 0, 0, 0], ["Nb", "4i", 0.1799, 0, 0.6305], ["O", "4i", 0.0182, 0, 0.6888], ["O", "4i", 0.2994, 0, 0.432], ["O", "4i", 0.3377, 0, 0.8804]], "relaxed_in": "r²SCAN", "starting_structure": "a calculated one from the Alexandria database"}, "ground_state": {"method": "r²SCAN", "program": "dft", "energy_above_hull_meV_per_atom": 16, "magnetic_order": "none"}, "notes_on_the_results": {"notes": ["ε∞ is 3.96 and ε₀ is 15.0, and 1/ε∞ − 1/ε₀, as a mean over directions, is 0.184. The longitudinal polar modes that screen most lie between 40 and 110 meV.", "Electrons, at the zone-boundary point k = (1, 0, 0): the conductivity mass is 1.3, and α uses ⟨√m⟩² = 1.6. Summed over the polar modes, α is 3.22, and with a mean phonon of 73 meV the length √(ħ/2mω) is 5.7 Å. The polaron is bound by 247 meV, and its mass is 3.2. With the band's anisotropy, the coupling adds to the polaron's mass, to first order, as α = 4.04 would in a round band. By direction and band, the masses run from about 0.60 to 6.0 or more, so one mass stands for them only roughly. So heavy a carrier, with so short a length, may really be a small polaron, which this model doesn't describe.", "Holes, at a point near k = (1, 0.07, 0): the conductivity mass is 1.8, and α uses ⟨√m⟩² = 2.2. Summed over the polar modes, α is 3.66, and with a mean phonon of 77 meV the length √(ħ/2mω) is 4.8 Å. The polaron is bound by 297 meV, and its mass is 6.1. With the band's anisotropy, the coupling adds to the polaron's mass, to first order, as α = 5.01 would in a round band. By direction and band, the masses run from about 0.83 to 24 or more, so one mass stands for them only roughly. So heavy a carrier, with so short a length, may really be a small polaron, which this model doesn't describe. The band is no ellipsoid, and by a rough estimate its warping could change the polaron's mass by over a fifth. So the polaron's mass counts as no value. By another interpolation of the bands, summed over the whole zone with any other valleys, the conductivity mass is about 2.0 instead.", "Each band within 0.12 eV of an edge is calculated out to 0.4 Å⁻¹ from it, and interpolated smoothly between the calculated directions. The conductivity mass is from the carriers' mean squared speed in those bands, by Boltzmann's weights. Their kT is set to two fifths of the phonons' energy, so that a parabolic band's current would be carried at that energy.", "For the coupling and the range of masses, a band is taken as a parabola in each direction, which understates α and the polaron's mass where it flattens further out. Where it doesn't reach the phonons' energy, the parabola is fitted where it comes nearest to that, and is rough. In the coupling, a split-off band counts by its Boltzmann factor at 300 K, or is left out if it's over 0.04 eV away and flat in some direction. A polaron's mass is the conductivity mass times the factor that Feynman's whole solution gives for the ellipsoid that best fits its band.", "The remaining notes are on the crystal's structure and ground state.", "The crystal lies 16 meV per atom above another structure of this formula, a measured one (COD 9000191) in space group Pbcn."]}, "run_times": {"this_property": ["r²SCAN DFPT Γ-point phonons, permittivity and Born charges with their ground state (9 atoms, 72 k-points, further k-points of its own for the field's response): 18 s on 16 vCPUs (AMD EPYC).", "r²SCAN single point with band energies, 6 runs (9 atoms, 72 k-points): from 5 s (bands at 6 k-points) to 15 s (bands at 197 k-points) on 4 vCPUs, summing to 44 s.", "r²SCAN single point with band energies (9 atoms, 72 k-points, bands at 197 k-points): 8 s on 16 vCPUs (AMD EPYC).", "Together these used 9.9 vCPU-minutes."]}}